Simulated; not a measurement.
{"formula": "La5Mg", "space_group": "P-62m", "property": "orbital make-up of the electronic states", "method": {"name": "r²SCAN, with Löwdin's projections of the states", "program": "our DFT code", "known_error": "In our tests on 61 crystals, our DFT code and VASP agreed within 0.05 eV on a centre and 1 point on a share nine times in ten, but another choice of orbitals often changes a share by 10 to 60% of itself, and typically moves a centre by 0.1 eV, or by 0.3 for an early metal's d and 0.7 for a metal's p."}, "notes": ["Our DFT code projects the states on free atoms' orbitals, made orthogonal by Löwdin's method, and our own script averages over energy, so counts and shares are approximate.", "A shell's centre is the mean energy of the middle 80% of its filled states, over all its element's atoms, and its marks are the means around their 10% and 90% points. Its count includes its share of the bonds, so a formally empty shell has one too.", "Energies are from the Fermi level, and states are counted down to −12 eV, or −17 for La 5d. A shell may have gaps between its marks, so its centre is a mean and needn't be a level. Weight in a distant band can pull a mark far out, and the centre too.", "Densities of states are of both spins, and are converged to about 5%, except beside narrow peaks and in dips. Those at the Fermi level are averaged over about 0.1 eV, so beside a steep edge they take in its tail.", "The rest of the states lies in shells that aren't named, such as most elements' outer s, or in no orbital, as between the atoms. Most metals' empty p shells aren't projected on, so their neighbours' counts and shares take in part of that weight.", "The d shell of La is wide enough to take in part of the neighbours' states, so its weight in the filled states and at the Fermi level can be too high.", "The f shell of La is empty in the free atom, so its count is mixed in from other states, and its weight in the filled states and at the Fermi level depends much on the projection."], "structure": {"cell": {"a": 6.427, "c": 5.839}, "sites": [["La", "2c", "1/3", "2/3", 0], ["La", "3g", 0.3101, 0, 0.5], ["Mg", "1a", 0, 0, 0]], "relaxed_in": "r²SCAN", "starting_structure": "a calculated one from the Materials Project"}, "values": {"filled_shells": {"La 5d": {"electrons_per_atom": 2.4, "centre_eV": -0.93, "lower_mark_eV": -2.0, "upper_mark_eV": -0.2}, "La 4f": {"electrons_per_atom": 0.1, "centre_eV": -0.57, "lower_mark_eV": -1.4, "upper_mark_eV": -0.1}}, "states_at_the_fermi_level_per_eV_per_atom": 1.47, "mean_states_per_eV_per_atom_in_ranges_from_the_fermi_level": {"−1.5 to 0 eV": 1.4, "−0.3 to 0 eV": 1.46, "0 to 0.3 eV": 1.4, "0 to 1.5 eV": 1.64}, "shares_at_the_fermi_level_percent": {"La 5d": 76, "La 4f": 8, "the rest": 16}, "states_at_the_fermi_level_per_eV_per_atom_of_its_element": {"La 5d": 1.34, "La 4f": 0.14}}, "ground_state": {"method": "r²SCAN", "program": "our DFT code", "energy_above_hull_meV_per_atom": 46, "magnetic_order": "none"}, "notes_on_the_results": {"notes": ["Within 1.5 eV of the Fermi level the density of states, per eV and atom and averaged over about 0.1 eV, is highest (2.38) at the upper end of that range. Within 1.5 eV of the Fermi level it is lowest (1.05) at the lower end of that range.", "The remaining notes are on the crystal's structure and ground state.", "Another structure of this formula, one from the Materials Project in space group R32, lies 26 meV per atom below the crystal."]}, "run_times": {"this_property": ["Our DFT code, r²SCAN single point with density of states (6 atoms, 294 k-points, 1,584-point k-mesh for the density of states): 2.3 min on 4 vCPUs (Intel Xeon)."]}}